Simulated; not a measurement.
{"title": "The residual resistivity of Cu (fcc) with Al on sites of Cu, 12.0 for each 100 of all its sites", "composition, at.%": {"Cu": 88.0, "Al": 12.0}, "the perfect crystal": "Cu (fcc), Fm-3m (225)", "series": ["The residual resistivity of Cu (fcc) with Al on sites of Cu", "The residual resistivity of Cu (fcc) with defects, about 12 for each 100 of all the crystal's sites", "The residual resistivity of metals with Al on sites of the host, about 12 for each 100 of all the crystal's sites"], "method": "The Kubo–Greenwood formula, summed by our own script on the levels and velocities of plane-wave PAW DFT in VASP 6.6.1, in r²SCAN, PBEsol and LDA, all on structures that PBEsol relaxed at 400 eV on 2×2×2 k-points. Each method has one self-consistent run on each cell, on 8 other inequivalent k-points, at 400 eV, with a Gaussian smearing of 0.1 eV and the PBE PAW datasets Al and Cu. The runs have no spin, and no moments were tried. A periodic cell conducts perfectly by itself, so each one's conductivity, as a mean over directions, was summed with an added scattering rate η of 0.1 to 0.5 eV (a Lorentzian's half width), and fitted to 1/(ρ + aη) + cη. The result is the cells' mean ρ, and the extrapolation is our own. The atoms are at rest, so it leaves out phonons, as well as grain boundaries, surfaces, spin–orbit coupling and localisation beyond the cell.", "structures found by": "Three supercells of different shapes each had 208 Cu sites. In each, 25 random Cu atoms were replaced by Al. Each cell was shaken and relaxed on the learned potential PET-MAD, and PBEsol then relaxed its atoms and its cell. The disorder is frozen in, and wasn't annealed. We didn't calculate whether the crystal would hold so much, or would hold it in this form, so a real film may instead have other defects, clusters or a second phase.", "our tests": "We compared about 680 of our results with about 3 defects for each 100 sites, in PBEsol, with the dilute limit by another method and program, which they needn't match exactly. In hosts with ample carriers, about 530 defects with no spin gave a median of 0.99 times that limit, with four fifths between 0.78 and 1.22 times, and all between 0.3 and 2.5. Another 70 weak scatterers, whose limit is under 5 µΩ·cm, gave 0.8 to 2.3 times, and 34 that were run with spin 0.2 to 1.9. In semimetals and other hosts with few carriers, 46 gave 0.1 to 3.3 times. That leaves out the cases that we call unresolved and ten whose guests lay in another place, and no larger amount was compared. The functionals share these errors, so their spread is no bound on them.", "lab check": "This method narrowly passed its lab check on crystals. r²SCAN (or PBEsol, for three with moments) was off by a factor of 1.32 on average, where our limit for passing is 1.35, against the measured residual resistivities of 21 crystals with 2 to 26% of vacancies or solutes. It gave 0.6 to 1.3 times the measured value, but 3.5 times for one nitride whose perfect crystal is unstable. It put in the right order all ten pairs that differ only in amount, and whose measured values differ by over 20%. None had interstitials or exchanged atoms, and none was of NiAl, TiN, Ru, Mo, Rh or Ir.", "results": {"r²SCAN": {"the residual resistivity, in µΩ·cm": 9.3, "the same from each cell alone, µΩ·cm": [8.9, 9.7, 9.3], "the same from η of 0.2 to 0.6 eV, µΩ·cm": 9.9, "the same for the perfect crystal, which should give zero, µΩ·cm": 0.0, "states at the Fermi level, per eV and atom": 0.29, "the perfect crystal's states there": 0.29}, "PBEsol": {"the residual resistivity, in µΩ·cm": 8.8, "the same from each cell alone, µΩ·cm": [8.4, 9.3, 8.8], "the same from η of 0.2 to 0.6 eV, µΩ·cm": 9.4, "the same for the perfect crystal, which should give zero, µΩ·cm": 0.0, "states at the Fermi level, per eV and atom": 0.3, "the perfect crystal's states there": 0.31}, "LDA": {"the residual resistivity, in µΩ·cm": 8.7, "the same from each cell alone, µΩ·cm": [8.2, 9.1, 8.6], "the same from η of 0.2 to 0.6 eV, µΩ·cm": 9.2, "the same for the perfect crystal, which should give zero, µΩ·cm": 0.0, "states at the Fermi level, per eV and atom": 0.3, "the perfect crystal's states there": 0.31}}, "the methods' range, as % of their mean": 7, "the resistivity over the number of defects for each 100 of all the sites, µΩ·cm": {"r²SCAN": 0.77, "PBEsol": 0.73, "LDA": 0.72}, "each element's rough share of the states at the Fermi level within the atoms' spheres, in r²SCAN, %": {"Cu": 95, "Al": 5}, "the relaxed cells, in PBEsol": {"density, g/cm³": 8.44, "the perfect crystal's density, g/cm³": 9.37, "swelling over the perfect crystal with as many sites, % by volume (unsure by 0.5 points or more)": 3.3, "the largest principal strain of any cell against the perfect crystal, at equal volumes, % (unsure by up to 2 points)": 0.7, "rms move of the atoms from their sites, Å": 0.05, "shortest and typical distance from an atom of the first element to the nearest of the second, Å": {"Al–Al": [2.61, 2.73], "Al–Cu": [2.45, 2.5], "Cu–Cu": [2.47, 2.51]}}, "the first cell": {"vectors, Å": [[3.579, -9.048, 8.993], [3.56, -7.253, -10.798], [12.491, 5.431, 0.017]], "atoms, Å": [["Al", 14.26, -12.73, -1.87], ["Al", 17.86, -9.04, -1.78], ["Al", 14.27, -10.73, 0.01], ["Al", 7.21, -5.5, -8.98], ["Al", 5.35, -9.11, -7.35], ["Al", 10.7, -3.69, -7.1], ["Al", 5.36, -10.95, -5.36], ["Al", 14.25, -5.44, -1.78], ["Al", 8.89, -12.6, 0.0], ["Al", 5.34, -7.29, -5.43], ["Al", 7.14, -9.05, -1.8], ["Al", 12.5, -9.05, 3.6], ["Al", 5.34, -5.44, -3.59], ["Al", 8.99, -3.74, -1.84], ["Al", 16.1, -3.59, 5.41], ["Al", 17.84, -7.24, 3.6], ["Al", 5.26, -3.63, -1.69], ["Al", 7.09, -1.74, -1.84], ["Al", 9.01, 0.11, -1.84], ["Al", 3.55, -7.25, 0.0], ["Al", 9.0, -1.81, 0.15], ["Al", 8.82, -7.32, 5.39], ["Al", 10.7, -5.41, 5.38], ["Al", 12.58, -3.52, 5.41], ["Al", 10.7, 3.63, 0.01], ["Cu", 16.01, -3.64, -9.0], ["Cu", 16.04, -5.47, -7.19], ["Cu", 16.04, -7.26, -5.39], ["Cu", 14.26, -10.84, -3.62], ["Cu", 16.05, -9.02, -3.58], ["Cu", 17.85, -7.25, -3.56], ["Cu", 16.02, -10.85, -1.81], ["Cu", 10.7, -5.48, -8.99], ["Cu", 12.44, -3.62, -8.98], ["Cu", 14.24, -1.83, -8.97], ["Cu", 8.92, -9.08, -7.2], ["Cu", 10.7, -7.27, -7.18], ["Cu", 12.49, -5.46, -7.18], ["Cu", 14.26, -3.64, -7.19], ["Cu", 8.94, -10.86, -5.41], ["Cu", 10.7, -9.06, -5.41], ["Cu", 12.48, -7.26, -5.4], ["Cu", 14.27, -5.46, -5.4], ["Cu", 16.05, -3.66, -5.41], ["Cu", 8.95, -12.66, -3.59], ["Cu", 10.71, -10.85, -3.6], ["Cu", 12.48, -9.05, -3.61], ["Cu", 14.26, -7.25, -3.61], ["Cu", 16.04, -5.45, -3.59], ["Cu", 8.94, -14.46, -1.77], ["Cu", 10.73, -12.66, -1.78], ["Cu", 12.49, -10.85, -1.81], ["Cu", 14.25, -9.02, -1.81], ["Cu", 16.05, -7.23, -1.78], ["Cu", 16.08, -9.02, 0.02], ["Cu", 17.85, -7.22, 0.02], ["Cu", 5.34, -7.25, -9.02], ["Cu", 8.96, -3.61, -8.98], ["Cu", 7.15, -7.29, -7.2], ["Cu", 8.93, -5.47, -7.16], ["Cu", 12.48, -1.82, -7.18], ["Cu", 14.27, -0.01, -7.19], ["Cu", 7.12, -9.09, -5.42], ["Cu", 8.92, -7.28, -5.41], ["Cu", 10.71, -5.48, -5.37], ["Cu", 12.52, -3.64, -5.38], ["Cu", 14.27, -1.83, -5.4], ["Cu", 7.17, -10.87, -3.6], ["Cu", 8.93, -9.06, -3.61], ["Cu", 10.71, -7.27, -3.6], ["Cu", 12.49, -5.46, -3.61], ["Cu", 14.27, -3.64, -3.6], ["Cu", 7.15, -12.65, -1.8], ["Cu", 8.95, -10.84, -1.8], ["Cu", 10.72, -9.04, -1.79], ["Cu", 12.48, -7.26, -1.79], ["Cu", 16.04, -3.64, -1.79], ["Cu", 7.13, -14.49, 0.01], ["Cu", 10.73, -10.84, 0.02], ["Cu", 12.47, -9.01, 0.02], ["Cu", 14.27, -7.24, 0.03], ["Cu", 16.06, -5.43, 0.02], ["Cu", 12.49, -10.87, 1.81], ["Cu", 14.29, -9.02, 1.84], ["Cu", 16.06, -7.23, 1.8], ["Cu", 3.55, -7.26, -7.22], ["Cu", 5.35, -5.42, -7.23], ["Cu", 7.14, -3.62, -7.2], ["Cu", 7.13, -5.44, -5.41], ["Cu", 8.89, -3.65, -5.36], ["Cu", 10.72, -1.82, -5.37], ["Cu", 12.5, -0.02, -5.4], ["Cu", 5.33, -9.08, -3.59], ["Cu", 7.14, -7.27, -3.62], ["Cu", 8.92, -5.49, -3.63], ["Cu", 10.74, -3.64, -3.62], ["Cu", 12.5, -1.83, -3.6], ["Cu", 14.26, -0.02, -3.59], ["Cu", 5.35, -10.86, -1.79], ["Cu", 8.94, -7.25, -1.8], ["Cu", 10.74, -5.48, -1.8], ["Cu", 12.48, -3.63, -1.79], ["Cu", 14.24, -1.83, -1.79], ["Cu", 7.13, -10.83, 0.02], ["Cu", 8.94, -9.04, 0.01], ["Cu", 10.7, -7.24, 0.03], ["Cu", 12.48, -5.45, 0.04], ["Cu", 14.24, -3.63, 0.03], ["Cu", 7.14, -12.67, 1.8], ["Cu", 8.93, -10.84, 1.81], ["Cu", 10.7, -9.05, 1.82], ["Cu", 12.49, -7.22, 1.82], ["Cu", 14.28, -5.43, 1.82], ["Cu", 16.06, -3.62, 1.8], ["Cu", 14.31, -7.22, 3.61], ["Cu", 16.07, -5.41, 3.59], ["Cu", 3.56, -5.45, -5.42], ["Cu", 5.35, -3.62, -5.41], ["Cu", 7.12, -1.83, -5.38], ["Cu", 3.55, -7.27, -3.61], ["Cu", 7.11, -3.63, -3.57], ["Cu", 8.93, -1.83, -3.58], ["Cu", 10.76, -0.01, -3.61], ["Cu", 12.5, 1.8, -3.58], ["Cu", 5.34, -7.26, -1.79], ["Cu", 7.13, -5.47, -1.78], ["Cu", 10.71, -1.82, -1.79], ["Cu", 12.49, -0.01, -1.79], ["Cu", 5.35, -9.06, 0.01], ["Cu", 7.15, -7.25, 0.02], ["Cu", 8.93, -5.46, 0.02], ["Cu", 10.73, -3.65, 0.03], ["Cu", 12.47, -1.82, 0.02], ["Cu", 14.24, -0.02, 0.01], ["Cu", 5.35, -10.85, 1.79], ["Cu", 7.14, -9.05, 1.79], ["Cu", 8.92, -7.24, 1.81], ["Cu", 10.71, -5.43, 1.83], ["Cu", 12.49, -3.62, 1.82], ["Cu", 14.26, -1.8, 1.81], ["Cu", 7.13, -10.86, 3.58], ["Cu", 8.9, -9.07, 3.58], ["Cu", 10.69, -7.23, 3.6], ["Cu", 12.52, -5.4, 3.61], ["Cu", 14.3, -3.59, 3.58], ["Cu", 12.54, -7.2, 5.37], ["Cu", 14.33, -5.42, 5.39], ["Cu", 3.55, -3.63, -3.6], ["Cu", 5.3, -1.82, -3.6], ["Cu", 7.12, 0.0, -3.62], ["Cu", 3.53, -5.45, -1.8], ["Cu", 10.76, 1.85, -1.81], ["Cu", 12.53, 3.63, -1.77], ["Cu", 5.37, -5.45, 0.03], ["Cu", 7.18, -3.61, -0.02], ["Cu", 10.73, 0.01, 0.02], ["Cu", 12.49, 1.8, 0.02], ["Cu", 5.36, -7.24, 1.79], ["Cu", 7.15, -5.43, 1.79], ["Cu", 8.94, -3.65, 1.85], ["Cu", 10.75, -1.81, 1.86], ["Cu", 12.48, 0.0, 1.82], ["Cu", 5.36, -9.04, 3.57], ["Cu", 7.12, -7.24, 3.56], ["Cu", 8.9, -5.44, 3.61], ["Cu", 10.72, -3.61, 3.62], ["Cu", 12.51, -1.78, 3.61], ["Cu", 14.29, -0.01, 3.6], ["Cu", 5.35, -10.87, 5.4], ["Cu", 7.09, -9.09, 5.39], ["Cu", 14.33, -1.74, 5.41], ["Cu", 10.7, -7.25, 7.16], ["Cu", 12.52, -5.4, 7.16], ["Cu", 14.32, -3.59, 7.22], ["Cu", 1.76, -3.64, -1.79], ["Cu", 3.51, -1.82, -1.78], ["Cu", 5.29, 0.0, -1.78], ["Cu", 3.53, -3.64, 0.04], ["Cu", 5.35, -1.8, 0.01], ["Cu", 7.17, -0.01, -0.01], ["Cu", 8.93, 1.82, 0.02], ["Cu", 3.57, -5.43, 1.8], ["Cu", 5.38, -3.63, 1.78], ["Cu", 7.14, -1.82, 1.83], ["Cu", 8.93, 0.02, 1.85], ["Cu", 10.69, 1.8, 1.82], ["Cu", 3.59, -7.22, 3.58], ["Cu", 5.37, -5.43, 3.57], ["Cu", 7.13, -3.62, 3.59], ["Cu", 8.92, -1.81, 3.6], ["Cu", 10.71, 0.0, 3.62], ["Cu", 5.38, -7.22, 5.39], ["Cu", 7.11, -5.41, 5.39], ["Cu", 8.9, -3.6, 5.39], ["Cu", 10.7, -1.79, 5.39], ["Cu", 5.36, -9.04, 7.23], ["Cu", 7.1, -7.23, 7.23], ["Cu", 8.88, -5.42, 7.17], ["Cu", 1.78, -1.82, 0.03], ["Cu", 3.56, -0.02, 0.01], ["Cu", 5.36, 1.78, -0.01], ["Cu", 1.77, -3.67, 1.77], ["Cu", 3.61, -1.83, 1.77], ["Cu", 5.4, -0.03, 1.8], ["Cu", 3.59, -3.64, 3.58], ["Cu", 3.64, -5.42, 5.39], ["Cu", 3.62, -7.2, 7.21], ["Cu", 3.58, -7.24, -10.78]]}, "run_times": ["relaxations with the learned potential PET-MAD, and not DFT, 4 runs (208 atoms): 35 to 48 s each on 4 vCPUs (AMD EPYC).", "PBEsol relaxation, in VASP, 4 runs (208 atoms): 903 to 2,647 s each on 32 vCPUs (AMD EPYC, Intel Xeon).", "r²SCAN single point with optical matrix elements, in VASP, 6 runs (208 atoms): 2,275 to 4,808 s each on 32 vCPUs (AMD EPYC, Intel Xeon).", "PBEsol single point with optical matrix elements, in VASP, 6 runs (208 atoms): 2,152 to 5,313 s each on 32 vCPUs (AMD EPYC, Intel Xeon).", "LDA single point with optical matrix elements, in VASP, 6 runs (208 atoms): 1,857 to 3,233 s each on 32 vCPUs (AMD EPYC, Intel Xeon)."]}